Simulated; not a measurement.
{"formula": "AgAlSiO4", "space_group": "I-4", "property": "dielectric response", "method": {"name": "r²SCAN perturbation theory, at 0 K", "program": "dft", "known_error": "In our tests against measurements, in r²SCAN, electronic permittivities under 5, in transition metals' compounds, were typically 10% off (4 crystals), and static ones under 20 were 4% off (85, mostly measured at room temperature)."}, "notes": ["The indices and the reflectance, at normal incidence, hold well below the gap and above the vibrations, and the polarisability is by Clausius and Mossotti's relation. A single permittivity is a mean over directions, and the single index and the reflectance follow from the mean electronic permittivity. The principal indices are listed lowest first, and the birefringence is their spread.", "Tensors have x along a and y in the plane of a and b, and a Born tensor is that of the atom at its site's listed position, with a row for each direction of the field.", "The listed frequencies are harmonic, at Γ and transverse, with each degenerate set given once. Stability away from Γ wasn't calculated.", "The static permittivity is for a cell that keeps its shape, so it leaves out any part from a piezoelectric strain.", "The remaining notes are on the crystal's structure and ground state.", "r²SCAN puts Cu's and Ag's filled d levels too high, so such a compound's gap is typically 0.8 to 1.5 eV too narrow, and can close."], "structure": {"cell": {"a": 4.991, "c": 7.614}, "sites": [["Ag", "2a", 0, 0, 0], ["Al", "2b", 0, 0, 0.5], ["Si", "2c", 0, 0.5, 0.25], ["O", "8g", 0.1246, 0.2633, 0.3716]], "relaxed_in": "r²SCAN", "starting_structure": "a calculated one from the Alexandria database"}, "values": {"static_permittivity": 6.13, "electronic_permittivity": 2.83, "ionic_permittivity": 3.29, "refractive_index": 1.68, "principal_refractive_indices": [1.681, 1.685, 1.685], "birefringence": 0.004, "reflectance_below_the_gap": 0.065, "electronic_polarisability_Å3_per_formula_unit": 8.59, "static_permittivity_tensor": [[5.73, 0, 0], [0, 5.73, 0], [0, 0, 6.93]], "electronic_permittivity_tensor": [[2.84, 0, 0], [0, 2.84, 0], [0, 0, 2.82]], "born_charges_e": [{"site": "Ag", "mean": 1.28, "tensor": [[1.34, 0.08, 0], [-0.08, 1.34, 0], [0, 0, 1.16]]}, {"site": "Al", "mean": 2.76, "tensor": [[2.85, -0.1, 0], [0.1, 2.85, 0], [0, 0, 2.59]]}, {"site": "Si", "mean": 3.12, "tensor": [[2.99, -0.06, 0], [0.06, 2.99, 0], [0, 0, 3.37]]}, {"site": "O", "mean": -1.79, "tensor": [[-1.54, -0.07, -0.27], [-0.11, -2.05, 0.55], [-0.23, 0.53, -1.78]]}], "infrared_active_frequencies_cm-1": [82, 107, 201, 397, 434, 435, 646, 670, 966, 978], "permittivity_that_each_adds": [0.66, 0.71, 0.11, 0.44, 0.53, 0.07, 0.0, 0.28, 0.19, 0.3], "other_optical_frequencies_cm-1": [354, 403, 967], "highest_polar_longitudinal_frequency_cm-1": 1069}, "ground_state": {"method": "r²SCAN", "program": "dft", "energy_above_hull_meV_per_atom": 30, "magnetic_order": "none"}, "notes_on_the_results": {"notes": ["Of the 3.29 that the ions add to the mean permittivity, 0.71 comes from the vibration at 107 cm⁻¹ (kinetic energy 45% Ag, 37% O and 12% Si), 0.66 from that at 82 cm⁻¹ (52% Ag, 26% O and 12% Al) and 0.53 from that at 434 cm⁻¹ (51% O, 31% Al and 18% Si). The polar vibrations' mean frequency, weighted by what each adds and taken over inverse squares, is 139 cm⁻¹.", "The lowest optical vibration's kinetic energy is 52% Ag, 26% O and 12% Al, and the highest one's 70% O and 27% Si."]}, "run_times": {"this_property": ["r²SCAN DFPT Γ-point phonons, permittivity and Born charges with their ground state (7 atoms, 5×5×5 k-mesh, further k-points of its own for the field's response): 13 s on 16 vCPUs (Intel Xeon)."]}}